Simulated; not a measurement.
{"title": "The residual resistivity of Al3Ti (D022) with vacancies on sites of Ti, 6.2 for each 100 of all its sites, which is 25% of its Ti sites", "composition, at.%": {"Ti": 20.0, "Al": 80.0}, "the perfect crystal": "Al3Ti (D022), I4/mmm (139)", "series": ["The residual resistivity of Al3Ti (D022) with vacancies on sites of Ti", "The residual resistivity of Al3Ti (D022) with defects, about 6 for each 100 of all the crystal's sites", "The residual resistivity of aluminides with vacancies on sites of the other element, about 6 for each 100 of all the crystal's sites"], "method": "The Kubo–Greenwood formula, summed by our own script on the levels and velocities of plane-wave PAW DFT in VASP 6.6.1, in r²SCAN, PBEsol and LDA, all on structures that PBEsol relaxed at 400 eV on 2×2×2 k-points. Each method has one self-consistent run on each cell, on 8 other inequivalent k-points, at 400 eV, with a Gaussian smearing of 0.1 eV and the PBE PAW datasets Al and Ti_pv. The runs have no spin, and no moments were tried. A periodic cell conducts perfectly by itself, so each one's conductivity, as a mean over directions, was summed with an added scattering rate η of 0.1 to 0.5 eV (a Lorentzian's half width), and fitted to 1/(ρ + aη) + cη. The result is the cells' mean ρ, and the extrapolation is our own. The atoms are at rest, so it leaves out phonons, as well as grain boundaries, surfaces, spin–orbit coupling and localisation beyond the cell.", "structures found by": "Three supercells of different shapes each had 48 Ti and 144 Al sites. In each, 12 random Ti atoms were taken out. Each cell was shaken and relaxed on the learned potential PET-MAD, and PBEsol then relaxed its atoms and its cell. The disorder is frozen in, and wasn't annealed. We didn't calculate whether the crystal would hold so much, or would hold it in this form, so a real film may instead have other defects, clusters or a second phase.", "our tests": "We compared about 680 of our results with about 3 defects for each 100 sites, in PBEsol, with the dilute limit by another method and program, which they needn't match exactly. In hosts with ample carriers, about 530 defects with no spin gave a median of 0.99 times that limit, with four fifths between 0.78 and 1.22 times, and all between 0.3 and 2.5. Another 70 weak scatterers, whose limit is under 5 µΩ·cm, gave 0.8 to 2.3 times, and 34 that were run with spin 0.2 to 1.9. In semimetals and other hosts with few carriers, 46 gave 0.1 to 3.3 times. That leaves out the cases that we call unresolved and ten whose guests lay in another place, and no larger amount was compared. The functionals share these errors, so their spread is no bound on them.", "lab check": "This method narrowly passed its lab check on crystals. r²SCAN (or PBEsol, for three with moments) was off by a factor of 1.32 on average, where our limit for passing is 1.35, against the measured residual resistivities of 21 crystals with 2 to 26% of vacancies or solutes. It gave 0.6 to 1.3 times the measured value, but 3.5 times for one nitride whose perfect crystal is unstable. It put in the right order all ten pairs that differ only in amount, and whose measured values differ by over 20%. None had interstitials or exchanged atoms, and none was of NiAl, TiN, Ru, Mo, Rh or Ir.", "results": {"r²SCAN": {"the residual resistivity, in µΩ·cm": 135, "the same from each cell alone, µΩ·cm": [147, 113, 145], "the same from η of 0.2 to 0.6 eV, µΩ·cm": 138, "the same for the perfect crystal, which should give zero, µΩ·cm": 2.1, "states at the Fermi level, per eV and atom": 0.42, "the perfect crystal's states there": 0.4}, "PBEsol": {"the residual resistivity, in µΩ·cm": 137, "the same from each cell alone, µΩ·cm": [149, 116, 145], "the same from η of 0.2 to 0.6 eV, µΩ·cm": 140, "the same for the perfect crystal, which should give zero, µΩ·cm": 2.6, "states at the Fermi level, per eV and atom": 0.46, "the perfect crystal's states there": 0.42}, "LDA": {"the residual resistivity, in µΩ·cm": 138, "the same from each cell alone, µΩ·cm": [150, 117, 147], "the same from η of 0.2 to 0.6 eV, µΩ·cm": 141, "the same for the perfect crystal, which should give zero, µΩ·cm": 2.7, "states at the Fermi level, per eV and atom": 0.46, "the perfect crystal's states there": 0.43}}, "the methods' range, as % of their mean": 2, "the resistivity over the number of defects for each 100 of all the sites, µΩ·cm": {"r²SCAN": 22, "PBEsol": 22, "LDA": 22}, "each element's rough share of the states at the Fermi level within the atoms' spheres, in r²SCAN, %": {"Ti": 79, "Al": 21}, "the relaxed cells, in PBEsol": {"density, g/cm³": 3.15, "the perfect crystal's density, g/cm³": 3.43, "swelling over the perfect crystal with as many sites, % by volume (unsure by 0.5 points or more)": -1.0, "the largest principal strain of any cell against the perfect crystal, at equal volumes, % (unsure by up to 2 points)": 1.2, "rms move of the atoms from their sites, Å": 0.07, "shortest and typical distance from an atom of the first element to the nearest of the second, Å": {"Ti–Ti": [3.76, 3.8], "Ti–Al": [2.68, 2.7], "Al–Al": [2.64, 2.68]}}, "the first cell": {"vectors, Å": [[-7.661, 7.67, -8.418], [3.841, 11.492, 8.397], [11.484, 3.846, -8.402]], "atoms, Å": [["Al", 3.91, 11.4, -12.62], ["Al", 11.47, 5.75, -6.31], ["Al", -5.76, 7.68, -6.34], ["Al", -1.91, 9.59, -8.38], ["Al", -1.9, 11.51, -10.5], ["Al", 0.01, 9.59, -10.5], ["Al", -3.84, 7.66, -4.21], ["Al", -3.89, 9.59, -6.3], ["Al", -1.92, 7.65, -6.31], ["Al", 9.57, 9.59, -8.42], ["Al", -1.93, 7.63, -2.1], ["Al", -0.04, 5.74, -2.1], ["Al", 0.0, 7.65, -4.21], ["Al", 0.03, 9.58, -6.26], ["Al", 1.93, 7.71, -6.3], ["Al", 1.91, 9.61, -8.39], ["Al", 1.89, 11.52, -10.5], ["Al", 3.77, 9.59, -10.49], ["Al", 3.82, 15.33, -12.59], ["Al", 11.47, 9.59, -6.3], ["Al", 1.89, 3.83, 2.1], ["Al", 2.02, 5.84, -0.01], ["Al", 1.91, 7.7, -2.08], ["Al", 3.87, 5.72, -2.1], ["Al", 3.74, 7.59, -4.17], ["Al", 3.85, 9.6, -6.28], ["Al", 5.74, 7.68, -6.29], ["Al", 5.74, 9.61, -8.44], ["Al", 5.73, 11.54, -10.49], ["Al", 7.68, 9.59, -10.5], ["Al", -3.72, 11.46, -4.21], ["Al", -3.84, 13.37, -6.23], ["Al", -1.91, 11.49, -6.33], ["Al", 5.65, 5.85, 0.06], ["Al", 5.78, 7.67, -2.11], ["Al", -0.02, 13.41, -10.47], ["Al", 7.65, 7.67, -4.19], ["Al", 7.66, 9.58, -6.3], ["Al", 9.57, 7.68, -6.31], ["Al", 2.0, 13.52, -8.37], ["Al", 9.52, 7.67, -2.08], ["Al", 3.81, 13.38, -10.54], ["Al", -1.82, 9.65, -0.06], ["Al", -1.89, 11.49, -2.09], ["Al", 0.01, 9.55, -2.14], ["Al", -0.04, 11.56, -4.16], ["Al", 0.02, 13.4, -6.31], ["Al", 1.92, 11.47, -6.29], ["Al", 11.56, 11.59, -4.18], ["Al", -0.03, 9.57, 2.06], ["Al", 1.89, 7.65, 2.13], ["Al", 1.93, 9.59, 0.03], ["Al", 1.95, 11.49, -2.11], ["Al", 3.86, 9.63, -2.12], ["Al", 3.77, 11.58, -4.2], ["Al", 3.87, 13.4, -6.31], ["Al", 5.75, 11.51, -6.32], ["Al", 5.67, 13.51, -8.44], ["Al", 5.79, 15.34, -10.55], ["Al", 7.63, 13.41, -10.52], ["Al", 5.59, 17.24, -8.45], ["Al", 5.77, 19.16, -10.56], ["Al", -3.85, 13.42, -2.14], ["Al", 3.85, 7.74, 4.15], ["Al", 3.82, 9.59, 2.1], ["Al", -1.92, 15.32, -6.27], ["Al", 5.67, 9.49, 0.04], ["Al", 5.77, 11.5, -2.11], ["Al", 7.65, 9.59, -2.06], ["Al", 7.65, 11.5, -4.22], ["Al", 7.67, 13.4, -6.35], ["Al", 9.58, 11.5, -6.31], ["Al", 0.01, 15.29, -4.22], ["Al", 0.04, 17.27, -6.31], ["Al", 1.91, 15.37, -6.31], ["Al", 2.06, 17.27, -8.39], ["Al", 9.53, 11.5, -2.11], ["Al", 11.48, 9.6, -2.17], ["Al", -1.83, 13.33, -0.06], ["Al", -1.91, 15.32, -2.14], ["Al", 0.01, 13.41, -2.12], ["Al", 11.59, 15.26, -4.26], ["Al", 0.0, 13.47, 2.11], ["Al", 1.93, 11.52, 2.1], ["Al", 1.83, 13.34, -0.04], ["Al", 1.95, 15.37, -2.12], ["Al", 3.9, 13.43, -2.08], ["Al", 3.75, 15.25, -4.25], ["Al", 3.85, 17.25, -6.25], ["Al", 5.8, 15.35, -6.32], ["Al", 13.31, 13.31, -0.06], ["Al", 13.4, 15.36, -2.13], ["Al", 3.82, 9.58, 6.27], ["Al", 3.9, 11.5, 4.19], ["Al", 3.79, 13.44, 2.09], ["Al", 5.75, 11.51, 2.05], ["Al", 5.76, 13.41, 0.01], ["Al", 5.75, 15.35, -2.12], ["Al", 7.65, 13.44, -2.09], ["Al", 7.66, 15.35, -4.22], ["Al", 7.66, 17.26, -6.36], ["Al", 9.53, 15.35, -6.31], ["Al", -1.91, 17.24, -0.05], ["Al", -1.9, 19.18, -2.09], ["Al", 0.04, 17.27, -2.16], ["Al", 7.53, 11.51, 4.18], ["Al", 7.72, 13.43, 2.1], ["Al", 9.55, 11.5, 2.12], ["Al", 9.65, 13.33, 0.0], ["Al", 9.57, 15.34, -2.11], ["Al", 11.46, 13.45, -2.13], ["Al", 3.84, 19.18, -4.24], ["Al", 11.51, 13.46, 2.1], ["Al", 5.79, 19.15, -6.33], ["Al", 7.55, 7.78, -12.63], ["Al", -3.81, 5.75, -6.34], ["Al", 1.92, 15.34, 2.08], ["Al", 1.93, 17.25, -0.02], ["Al", 1.95, 19.16, -2.12], ["Al", 3.86, 17.26, -2.12], ["Al", 9.57, 5.76, -8.42], ["Al", -1.94, 3.83, -2.13], ["Al", -0.04, 1.94, -2.14], ["Al", 0.16, 3.85, -4.22], ["Al", -0.04, 5.75, -6.3], ["Al", 5.75, 15.33, 2.03], ["Al", 1.92, 5.76, -8.39], ["Al", 1.91, 7.68, -10.52], ["Al", 7.66, 17.25, -2.12], ["Al", 7.77, 19.26, -4.23], ["Al", 7.61, 21.09, -6.39], ["Al", 9.57, 19.13, -6.39], ["Al", 1.9, 1.92, -0.01], ["Al", 1.92, 3.84, -2.02], ["Al", -3.77, 9.59, -10.52], ["Al", 3.68, 3.82, -4.18], ["Al", 3.87, 5.76, -6.29], ["Al", 5.75, 3.84, -6.29], ["Al", 5.74, 5.75, -8.4], ["Al", 5.73, 7.63, -10.49], ["Al", 11.48, 17.25, -2.14], ["Al", 0.0, 11.51, -12.61], ["Al", 7.66, 5.76, -6.3], ["Al", 9.58, 3.85, -6.32], ["Ti", 3.83, 11.46, 8.33], ["Ti", 1.93, 21.08, -4.22], ["Ti", -3.85, 7.68, -8.41], ["Ti", -1.91, 5.73, -4.21], ["Ti", 0.02, 7.67, -8.37], ["Ti", 1.9, 9.59, -12.65], ["Ti", 0.01, 3.84, -0.02], ["Ti", 3.83, 7.67, -8.4], ["Ti", -3.83, 11.49, -8.42], ["Ti", 5.73, 5.75, -4.17], ["Ti", 7.64, 7.68, -8.41], ["Ti", 1.93, 13.41, -12.6], ["Ti", -0.01, 11.54, -8.34], ["Ti", 0.01, 7.65, -0.01], ["Ti", 1.93, 9.6, -4.16], ["Ti", 3.83, 11.51, -8.41], ["Ti", 5.71, 13.43, -12.61], ["Ti", 13.38, 9.57, -4.21], ["Ti", 5.73, 9.57, -4.19], ["Ti", 7.66, 11.53, -8.46], ["Ti", 0.0, 15.35, -8.35], ["Ti", 9.58, 9.59, -4.17], ["Ti", 3.86, 11.52, 0.03], ["Ti", 5.75, 13.44, -4.23], ["Ti", 7.67, 15.34, -8.46], ["Ti", 7.65, 11.49, 0.02], ["Ti", 9.57, 13.42, -4.21], ["Ti", -0.01, 15.34, -0.08], ["Ti", 1.94, 17.28, -4.23], ["Ti", 1.91, 13.46, 4.17], ["Ti", 3.84, 15.31, -0.03], ["Ti", 5.75, 17.26, -4.24], ["Ti", 7.68, 19.15, -8.48], ["Ti", 7.66, 15.33, 0.03], ["Ti", 9.6, 17.23, -4.24], ["Ti", 11.5, 15.33, -0.03]]}, "run_times": ["relaxations with the learned potential PET-MAD, and not DFT, 4 runs (180 to 192 atoms): 29 to 35 s each on 4 vCPUs (AMD EPYC, Intel Xeon).", "PBEsol relaxation, in VASP, 4 runs (180 to 192 atoms): 343 to 1,181 s each on 32 vCPUs (AMD EPYC).", "r²SCAN single point with optical matrix elements, in VASP, 6 runs (180 to 192 atoms): 886 to 2,504 s each on 32 vCPUs (AMD EPYC, Intel Xeon).", "PBEsol single point with optical matrix elements, in VASP, 6 runs (180 to 192 atoms): 822 to 1,427 s each on 32 vCPUs (AMD EPYC).", "LDA single point with optical matrix elements, in VASP, 6 runs (180 to 192 atoms): 709 to 1,653 s each on 32 vCPUs (AMD EPYC, Intel Xeon)."]}